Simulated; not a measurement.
{"formula": "AlPS4", "space_group": "P-42c", "property": "point defect", "of": {"defect": "Al on S's site"}, "method": {"name": "r²SCAN+rVV10 supercell at one k-point, searched from several starting structures in PBEsol, corrected for its size, and set against HSE06's band edges", "program": "VASP 6.6.1, with our DFT code for the band edges and the permittivity, and pydefect 0.10.1 for the correction", "known_error": "This sort of defect wasn't checked systematically, but donors' levels deeper than 0.1 eV were 0.4 eV from measured ones on average, and anion vacancies' 0.6 eV; formation energies were 0.5 eV off for Schottky and Frenkel pairs, nearly all in halides, and a like calculation of neutral oxygen vacancies was 0.8 eV off."}, "notes": ["Charges from +1 to −3 were calculated, in a supercell of 48 atoms whose images lie 11.4 Å apart. There, at one mean-value k-point, away from Γ, VASP relaxed eleven defect structures with PBEsol, and then, with r²SCAN+rVV10, the best at each charge that the defect held. A relaxation stops, often at its first step in the second functional, once it is predicted to gain under 4 meV more in the first or 8 meV in the second, and that gain is counted. One that runs out of steps may have up to 50 meV left. The size correction (after Kumagai and Oba) uses a static permittivity of 4.8 to 5.8 by axis.", "Only the nearest neighbours are listed, so longer bonds may be left out.", "The remaining notes are on the crystal's structure and ground state.", "The gap in r²SCAN+rVV10 is typically 20 to 30% too narrow, by our tests."], "caution": "Some of these results are doubtful; see the notes after them.", "structure": {"cell": {"a": 5.678, "c": 8.967}, "sites": [["Al", "2a", 0, 0, 0.25], ["P", "2b", 0.5, 0, 0.25], ["S", "8n", 0.2042, 0.2764, 0.6235]], "relaxed_in": "r²SCAN+rVV10", "starting_structure": "a calculated one from the Materials Project"}, "values": {"stable_charges": null, "transition_levels": null, "formation_energy_with_fermi_level_at_valence_band_top_eV": null, "formation_energy_with_fermi_level_in_mid_gap_eV": null}, "ground_state": {"method": "r²SCAN+rVV10", "program": "our DFT code", "energy_above_hull_meV_per_atom": 0, "magnetic_order": "none"}, "notes_on_the_results": {"notes": ["The band edges are HSE06's, by our DFT code, 3.7 eV apart. Aligned by the mean electrostatic potential, HSE06's valence-band top lies 0.45 eV below r²SCAN+rVV10's, and its conduction-band bottom 0.34 eV above r²SCAN+rVV10's, whose gap is 2.94 eV with the supercell's settings. Unless it is said below, a deep level stays put while those edges move, so its depth changes by that edge's shift.", "The defect's levels aren't settled, since at a charge of +1, 0, −2 and −3 the whole cell rearranged. Started from the same rearrangement, the perfect supercell gains nothing that matters in PBEsol, so the rearrangement is the defect's own, and reaches too far for this cell.", "The study goes on without counting those runs of the defect, so none of the numbers below is settled. That leaves no calculated state at a charge of +1, 0, −2 and −3, though one there may be stable. It may lie far lower, so any formation energy below may be far too high, and any charge beyond those that were calculated is a guess. As the Fermi level rises through the gap, the defect's charge goes from 0 to −1. (0/−1) isn't settled: at a charge of 0, a state that holds its hole may be missing. It isn't known whether the defect can turn positive.", "At a charge of −1, it has 2 S at 2.19 to 2.62 Å, 1 Al at 2.50 Å and 1 P at 2.58 Å, where S had 1 P at 2.06 Å and 1 Al at 2.26 Å, and lies 0.9 Å off the site, and one S atom has moved 1.5 Å towards the defect's site.", "Formation energy, not settled: 5.53 eV with the Fermi level in mid-gap (7.15 eV or less at the valence-band top and 3.67 eV at the conduction-band bottom), under the conditions of growth that favour the defect most, with chemical potentials, counted from the elements at 0 K, of −2.79 eV for Al and −0.24 eV for S, in equilibrium with solid Al₂S₃ from the Materials Project and solid Al₄(P₂S₆)₃ from the Materials Project. Under the conditions that favour it least, it costs 0.79 eV more.", "At a charge of +1, 0, −2 and −3 at least one starting structure didn't settle, or rearranged the whole cell, and is left out. Not every starting structure settled in the search for a distortion that traps a hole at a charge of −1, so a lower state at a charge of 0 may have been missed.", "These further numbers aren't settled. States at a charge of +1, 0, −2 and −3 aren't counted, since the whole cell rearranged. If they are counted, then by r²SCAN+rVV10's own states, at +1, 0, −1, −2 and −3, the metastable (0/−1) lies 1.56 eV above the valence-band top, (+1/−1) lies 1.83 eV below the conduction-band bottom, (−1/−3) lies 0.71 eV below the conduction-band bottom, the uncounted state at a charge of 0 misses being stable by 0.34 eV and the uncounted state at a charge of −2 misses being stable by 0.42 eV. The formation energy in mid-gap is then 5.47 eV, under the conditions of growth that favour the defect most."]}, "run_times": {"this_property": ["Our DFT code, r²SCAN single point, 2 runs (12 atoms): 7 s (36 k-points) and 13 s (150 k-points) on 4 vCPUs (AMD EPYC).", "Our DFT code, r²SCAN single point with band energies, 4 runs (12 atoms): from 8 s (64 k-points, bands at 4 k-points) to 15 s (36 k-points, bands at 44 k-points) on 4 vCPUs (AMD EPYC), summing to 43 s.", "Our DFT code, HSE06 single point with band energies (12 atoms, 32 k-points, bands at 2 k-points): 41 s on 16 vCPUs (AMD EPYC).", "Our DFT code, r²SCAN DFPT Γ-point phonons, permittivity and Born charges with their ground state (12 atoms, 36 k-points, further k-points of its own for the field's response): 16 s on 16 vCPUs (AMD EPYC).", "pydefect, finite-size charge corrections, 16 runs: 2 to 4 s each on 4 vCPUs (Intel Xeon), summing to 49 s.", "Its runs, timed or not, include those on the perfect crystal, and any on an element, but not those behind its hull of competing phases."]}}